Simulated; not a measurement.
{"formula": "Ca8Pd2In", "space_group": "C2/m", "property": "Bader charges", "method": {"name": "r²SCAN, with Bader's analysis of the density", "program": "our DFT code", "known_error": "In our tests on over 100 crystals, our DFT code's and VASP's mean charges of an element differed by 0.01 e in the median, and by about 0.3 e at most, in perchlorates, where our DFT code's match a calculation with all the electrons."}, "notes": ["Sites are numbered by element in the order of the structure's list, and are given only where an element's atoms differ by 0.05 e or more.", "A Bader charge is not an oxidation state: in a salt it's usually smaller, and in an alloy it also counts how the atoms share the space.", "Our own script averages the atoms' charges, and gives any maximum of the density on a bond between two like atoms of a non-metal or metalloid to those atoms.", "Electrons between the atoms, as in an electride, count as an atom's unless the density has a maximum there."], "values": {"mean_charges_e": {"Ca": 1.16, "Pd": -3.17, "In": -2.93}, "charges_of_unlike_sites_e": {"Ca1": 1.2, "Ca2": 1.16, "Ca3": 1.14}, "mean_basin_volumes_Å3": {"Ca": 19.5, "Pd": 59.8, "In": 71.6}}, "structure": {"cell": {"a": 9.222, "b": 13.594, "c": 5.703, "beta": 104.02}, "sites": [["Ca", "4g", 0, 0.2435, 0], ["Ca", "4i", 0.3761, 0, 0.1955], ["Ca", "8j", 0.1938, 0.1314, 0.5798], ["Pd", "4h", 0, 0.3165, 0.5], ["In", "2a", 0, 0, 0]], "relaxed_in": "r²SCAN", "starting_structure": "a calculated one from the Alexandria database"}, "ground_state": {"method": "r²SCAN", "program": "our DFT code", "energy_above_hull_meV_per_atom": 64, "magnetic_order": "none"}, "run_times": {"this_property": ["Our DFT code, r²SCAN single point with Bader charges (11 atoms, 288 k-points): 12 s on 16 vCPUs (AMD EPYC)."]}}